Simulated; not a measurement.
{"formula": "C6H4N2O7U", "space_group": "P2_12_12_1", "property": "refractive index and optical absorption", "method": {"name": "r²SCAN+rVV10 by independent particles, moved to HSE06's gap, without excitons, local fields, phonons or spin–orbit coupling", "program": "dft", "known_error": "In our tests on 54 crystals with direct gaps over 1.2 eV, it missed the refractive index measured below the gap by 3% on average, while Abbe numbers were about a quarter too high, and absorption near the edge was often only half the measured."}, "notes": ["The onsets share the error of HSE06's gap.", "Coordinates of k are in the reciprocal axes of the conventional cell.", "The remaining notes are on the crystal's structure and ground state.", "Where empty 5f levels set the gap, that in r²SCAN+rVV10 can be far narrower than a hybrid functional's, and we haven't tested it against measurement.", "With spin–orbit coupling a gap in r²SCAN+rVV10 is usually too narrow, so it needn't be nearer the real one than the gap without."], "caution": "Some of these results are doubtful; see the notes after them.", "values": {"refractive_index_at_long_wavelengths": 1.78, "electronic_permittivity": 3.17, "refractive_index_at_589_nm": 1.82, "refractive_index_at_589_nm_by_polarisation": {"along a": 1.66, "along b": 1.86, "along c": 1.92}, "birefringence_at_long_wavelengths": 0.224, "birefringence_at_589_nm": 0.255, "abbe_number": 28, "onset_of_direct_absorption_at_1_per_μm_eV": 4.35, "onset_above_band_gap_eV": 0.11, "onset_of_direct_absorption_at_10_per_μm_eV": 4.97, "direct_absorption_at_589_nm_per_μm": 0, "efficiency_of_an_ideal_solar_cell_0.5_μm_thick_by_direct_absorption_percent": 0.0}, "structure": {"cell": {"a": 8.826, "b": 9.85, "c": 10.294}, "sites": [["U", "4a", 0.0931, 0.0835, 0.46], ["C", "4a", 0.01, 0.3719, 0.3063], ["C", "4a", 0.0535, 0.4279, 0.4354], ["C", "4a", 0.059, 0.5648, 0.4676], ["C", "4a", 0.1256, 0.3713, 0.6414], ["C", "4a", 0.1296, 0.5085, 0.6742], ["C", "4a", 0.1621, 0.2556, 0.7308], ["O", "4a", 0.0059, 0.2445, 0.2981], ["O", "4a", 0.0177, 0.9521, 0.285], ["O", "4a", 0.0939, 0.566, 0.9783], ["O", "4a", 0.1668, 0.1403, 0.6739], ["O", "4a", 0.1871, 0.8664, 0.5274], ["O", "4a", 0.183, 0.2785, 0.8475], ["O", "4a", 0.2222, 0.8921, 0.8965], ["N", "4a", 0.089, 0.3333, 0.5221], ["N", "4a", 0.0984, 0.6044, 0.587], ["H", "4a", 0.0324, 0.6421, 0.3961], ["H", "4a", 0.1387, 0.7901, 0.5737], ["H", "4a", 0.1582, 0.5396, 0.7722], ["H", "4a", 0.2537, 0.1792, 0.9565]], "relaxed_in": "r²SCAN+rVV10", "starting_structure": "a measured one from the Crystallography Open Database"}, "ground_state": {"method": "r²SCAN+rVV10", "program": "dft", "energy_above_hull_meV_per_atom": 167, "magnetic_order": "none"}, "notes_on_the_results": {"notes": ["Every transition is moved up by 1.69 eV, which makes the least direct gap 4.26 eV, as in HSE06. The band gap in HSE06 is 4.24 eV, and without phonons nothing is absorbed between the two.", "The transition across r²SCAN+rVV10's least direct gap, at the zone-boundary point k = (0, 0.5, 0), is forbidden or nearly so: its Kane energy 2|p|²/m is under 0.01 eV. The first transition at that point whose mean Kane energy is 1 eV or more lies 1.47 eV higher.", "Some polarisation reaches 1 per μm at 4.33 eV, and at 4.73 eV all of them do, a spread of 0.40 eV. By axis, it is first reached at 4.73 eV along a, 4.33 eV along b and 4.44 eV along c.", "Up to 11 eV, the mean ε₂, smoothed by 0.1 eV, has peaks of 4.6 at 5.8 eV, 2.0 at 8.1 eV and 2.3 at 9.1 eV.", "Local fields would lower the index and the absorption most for light polarised perpendicular to its chains. With an empty 5f shell, the real absorption can begin far under HSE06's gap. UO₃'s begins about 1 eV under it (Wei et al., Chem. Sci. 16, 6744, 2025), and uranyl salts absorb from 2.5 eV (Skrodzki et al., Sci. Rep. 8, 11629, 2018), though our HSE06 gives UO₂F₂ a gap of 5.0 eV. If p, d or f levels of uranium form a band edge, spin–orbit coupling mixes them, which can brighten a weak or forbidden transition, though not one that parity forbids, and can shrink the spread between polarisations. r²SCAN+rVV10 misplaces the f levels of uranium, so the transitions from or to them are unreliable.", "Spin–orbit coupling, which is left out, narrows the least direct gap by 0.11 eV, and may move the onsets by as much.", "A uranyl group also absorbs light from about 2.5 eV (Skrodzki et al., 2018, Sci. Rep. 8, 11629), by an excitation within the group, which a band gap leaves out.", "The remaining notes are on the crystal's structure and ground state.", "An estimate puts this formula's other structure higher. It rests on a stored DFT result in the DFT code's r²SCAN, shifted by a fit to the scale of the DFT code's r²SCAN+rVV10. Only the shift depends on a structure that a learned potential relaxed.", "The ground state's band edges weren't searched for again with spin–orbit coupling, so its gap with that may be too wide."]}, "run_times": {"this_property": ["HSE06 single point with band energies (80 atoms, 8 k-points, bands at 4 k-points): 9.3 min on 32 vCPUs (Intel Xeon).", "r²SCAN+rVV10 single point with independent-particle optics (80 atoms, 24 k-points, 442 bands, k·p interpolation between the k-points): 68 s on 16 vCPUs (AMD EPYC).", "r²SCAN+rVV10 single point with independent-particle optics (80 atoms, 24 k-points, 1 k-point for the optics, 164 empty bands): 3.8 min on 16 vCPUs (Intel Xeon).", "Together these used 6.3 vCPU-hours."]}}